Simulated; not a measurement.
{"formula": "GaAlN2", "space_group": "P3m1", "property": "surface energy and band edges", "of": {"face": "(1 1 -2 0)", "termination": "GaAlN2, with GaAlN2 at 1.57 Å beneath it as cut"}, "method": {"name": "r²SCAN on a slab, with HSE06 for the band edges that are marked so", "program": "dft", "known_error": "In our tests on ten faces, ionisation energies were on average 0.4 eV off in HSE06 and 0.8 in r²SCAN, and up to 1.1 and 1.7 too low (MgO), and seven faces' affinities 0.3 and 0.4 eV off on average, and up to 0.9 and 1.2; the surface energy is untested."}, "notes": ["The band edges are the crystal's own, and leave out the face's states in the gap.", "The cut breaks 7.2 Al–N (1.90 Å) and 7.2 Ga–N (1.93 Å) bonds per nm², for the two new faces together.", "The slab is bare and stoichiometric. A learned potential (PET-OMat) chose its cut and starting positions, from which r²SCAN relaxed it, with its middle held. A reconstruction may have been missed.", "The remaining notes are on the crystal's structure and ground state.", "The gap in r²SCAN is typically 20 to 30% too narrow, by our tests."], "values": {"surface_energy_J_per_m2": 2.21, "ionisation_energy_eV": 6.05, "electron_affinity_eV": 2.66, "ionisation_energy_hse06_eV": 6.51, "electron_affinity_hse06_eV": 2.3, "gap_at_face_eV": 3.01, "empty_surface_states_below_conduction_bottom_eV": 0.39, "tensile_surface_stress_averaged_over_directions_N_per_m": -0.8, "outer_atoms_move_out_from_slab_middle_A": {"Ga": -0.17, "Al": -0.22, "N": {"least": -0.07, "greatest": 0.05}}}, "structure": {"cell": {"a": 3.143, "c": 5.093}, "sites": [["Ga", "1a", 0, 0, 0], ["Al", "1b", "1/3", "2/3", 0.498], ["N", "1a", 0, 0, 0.3851], ["N", "1b", "1/3", "2/3", 0.8698]], "relaxed_in": "r²SCAN", "starting_structure": "a calculated one from the Materials Project", "slab": {"atoms": 44, "thickness_A": 17.3, "surface_cell": {"a": 5.09, "b": 5.44, "gamma": 90.0}}}, "ground_state": {"method": "r²SCAN", "program": "dft", "energy_above_hull_meV_per_atom": 8, "magnetic_order": "none"}, "run_times": {"this_property": ["The learned potential PET-OMat, first guess at the structure, which DFT may not use (4 atoms): 18 s on 4 vCPUs (Intel Xeon).", "The learned potential PET-OMat, screening and relaxations of candidate slabs, 4 runs (at most 128 atoms): from 28 s (1 face) to 3.0 min (12 faces) on 16 vCPUs (AMD EPYC), summing to 5.3 min.", "r²SCAN single point, 13 runs: from 3 s (4 atoms, 256 k-points) to 50 s (4 atoms, 4,860 k-points) on 4 vCPUs, summing to 4.5 min.", "r²SCAN single point, 7 runs (cell with vacuum): from 11 s (16 atoms, 324 k-points) to 6.3 min (40 atoms, 180 k-points) on 16 vCPUs, summing to 11 min.", "r²SCAN relaxation in a fixed cell, 2 runs (cell with vacuum, 5 steps): 38 s (24 atoms, 24 k-points) and 38 s (28 atoms, 12 k-points) on 4 vCPUs (Intel Xeon).", "r²SCAN relaxation in a fixed cell, 5 runs (cell with vacuum): from 18 s (44 atoms, 12 k-points, 4 steps) to 1.8 min (40 atoms, 84 k-points, 7 steps) on 16 vCPUs (AMD EPYC), summing to 3.4 min.", "r²SCAN single point with band energies, 2 runs (cell with vacuum): 32 s (32 atoms, 28 k-points, bands at 37 k-points) and 48 s (44 atoms, 16 k-points, bands at 38 k-points) on 16 vCPUs (AMD EPYC).", "r²SCAN single point with band energies, 2 runs (4 atoms, bands at 1 k-point): 4 s (144 k-points) and 4 s (196 k-points) on 4 vCPUs (AMD EPYC).", "HSE06 single point (4 atoms, 144 k-points): 5 s on 16 vCPUs (Intel Xeon).", "HSE06 single point, 3 runs (cell with vacuum): from 65 s (24 atoms, 12 k-points) to 8.5 min (28 atoms, 28 k-points) on 16 vCPUs (AMD EPYC), summing to 11 min.", "Together these used 9.1 vCPU-hours.", "These runs were for 4 cuts of its faces together."]}}